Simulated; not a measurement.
{"formula": "HfAgIn", "space_group": "Cmcm", "property": "optical response and colour of a metal", "method": {"name": "r²SCAN", "program": "dft", "known_error": "In our tests on 21 metals, its reflectance near 633 nm missed the measured one by 4 percentage points in the median, but by 19 to 28 in copper, TiN and AuAl₂, and in an earlier test by 38 in VN."}, "notes": ["The spectrum is that of independent particles, without local fields or spin–orbit coupling. The free electrons' damping isn't calculated, but taken as 0.1 eV. The transitions between bands are smeared by 0.1 eV, and their lifetimes, which would smooth peaks and dips, are left out.", "A reflectance is a flat surface's at normal incidence, and the colour is that of its mirror reflection in daylight. They and ε are means over polarisations. The film is free-standing and has that mean ε, and the sunlight is AM1.5G. The sphere is far smaller than the wavelength, and a value for a range is a mean over photon energy. The dip is the lowest clear local minimum from 390 to 750 nm, and its place is only rough.", "r²SCAN puts the filled d bands of Ag too high, so any transitions from them begin too low, in a true metal by some tenths of an eV.", "The lowest plasmon is taken as the first energy at which ε₁ rises through zero with an ε₂ under 2, or under 5 if that zero is sharp. The strongest peak of energy loss can lie far higher. Over 8 eV ε₁ often grazes zero, so the plasmon can be many eV wide, and another zero could have counted. Its energy hasn't been tested against measurement."], "values": {"unscreened_plasma_energy_of_free_electrons_eV": 3.83, "least_unscreened_plasma_energy_over_polarisations_eV": 2.66, "polarisation_of_plasmon_and_onset": "along c", "lowest_plasmon_eV": 12.47, "interband_onset_eV": null, "reflectance_percent": {"450 nm": 56, "550 nm": 54, "633 nm": 53, "650 nm": 53}, "permittivity_at_633_nm": {"ε1": 6.0, "ε2": 24}, "dip_in_reflectance": {"wavelength_nm": 720, "reflectance_percent": 52}, "interband_ε2": {"0.5 eV": 33, "0.75 eV": 36, "1 eV": 28, "1.25 eV": 27, "1.5 eV": 24, "2 eV": 24, "3 eV": 18, "5 eV": 10}, "colour_CIELAB": {"L*": 79, "a*": 0, "b*": -1, "C*": 1}, "sunlight_absorbed_by_an_opaque_piece_percent": 44, "daylight_through_a_10_nm_film_percent": 19, "width_of_hyperbolic_range_eV": 0.0, "absorption_of_a_small_sphere_in_water_um2_per_um3": {"400 to 700 nm": 12, "700 to 1350 nm": 5.1}, "mean_interband_ε2_from_800_to_2500_nm": 29}, "structure": {"cell": {"a": 4.388, "b": 12.535, "c": 4.345}, "sites": [["Hf", "4c", 0, 0.0889, 0.25], ["Ag", "4c", 0, 0.7468, 0.25], ["In", "4c", 0, 0.4072, 0.25]], "relaxed_in": "r²SCAN", "starting_structure": "a calculated one from the Alexandria database"}, "ground_state": {"method": "r²SCAN", "program": "dft", "energy_above_hull_meV_per_atom": 49, "magnetic_order": "none"}, "notes_on_the_results": {"notes": ["The free electrons' plasma energy is 3.83 eV (3.8 along a, 2.7 along b and 4.8 along c). The plasmon is given for light polarised along c, where the crystal conducts best. That polarisation's ε₁ first rises through zero at 1.33 eV, but with an ε₂ of 22 that is too damped to count as a plasmon. The lowest zero that is sharp, or has little loss, is the plasmon at 12.47 eV.", "Up to 8 eV, the mean ε₂ of the transitions between bands has a local peak of 10 at 5.0 eV. For light polarised along c, the ε₂ of the transitions between bands is already over 1 at 0.3 eV, the lowest energy that is looked at, so no onset is given. A clear window, in which it stays under 1 just above the plasmon, is looked for only where the plasmon lies under 5 eV.", "At 633 nm, depending on the polarisation, it reflects 56% along a, 54% along b and 49% along c, a contrast of 7 points.", "The absorption of a small sphere of it in water has no strong, clear peak between 0.5 and 5 eV, but rises to 53 μm² per μm³ by 5 eV. The sphere's plasmon needs ε₁ near −3.5 and a small ε₂.", "From 0.34 eV to 1.32 eV, ε₁ is negative for one polarisation and positive for another, and that is the widest of several such stretches. But to count as hyperbolic it has to be larger in size than ε₂ in both, and no such range is 0.05 eV wide. Within that stretch it comes nearest at 0.56 eV, where ε is −13 + 30i along a, 29 + 53i along b and −42 + 41i along c."]}, "run_times": {"this_property": ["r²SCAN single point with independent-particle optics (6 atoms, 480 k-points, 240-point k-mesh for the optics, 105 bands, k·p interpolation between the k-points): 2.5 min on 4 vCPUs (Intel Xeon)."]}}